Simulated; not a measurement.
{"fragment": "Al(CH3)F2", "formula": "AlCH3F2", "face": "Al₃Ta(110)", "about": "Part of a network of reactions for the thermal atomic layer deposition of Al3Ta on itself. The slab was cut from the crystal at rev-vdW-DF2's lattice (a = 3.846, c = 8.550 Å), and is 8.1 Å thick, with its lowest 57% of atoms held and Al outermost. In rev-vdW-DF2 it had the lowest surface energy of 23 endings of 9 low-index faces that aren't polar, each in its smallest cell, at chemical potentials midway between those of the film's equilibria with its two neighbouring solids. In rev-vdW-DF2's tests of this slab with Cl, CO and an adatom, a finer k-mesh than the energies' moved an energy of adsorption by up to 0.01 eV (0.7%), a wider cell (where the site was the same) by 0.01 eV (0.6%), and more held layers by 0.04 eV (2.3%), where the percentages are of those energies' mean size.", "method": "Plane-wave PAW DFT. rev-vdW-DF2 made the structures and vibrations, from starts that learned potentials proposed, and r²SCAN+rVV10, optB88-vdW and RPBE are single points on those structures. optB88-vdW is close kin to rev-vdW-DF2, so their agreement shows little, and RPBE has no dispersion, so it binds large fragments too weakly. A star marks what is adsorbed. Each fragment is alone in its cell on a clean face, where a film that grows is crowded and rough. Energies are electronic, with no zero-point energy unless they say so. The slab is Al66Ta18, with its lowest 48 atoms held, in a cell of 1.40 nm² by 25 Å, with a dipole correction. Its k-mesh is 2×2 shifted for structures and 3×3 for energies, which are extrapolated from a Gaussian smearing of 0.2 eV. Each energy had a search for lower electronic states. rev-vdW-DF2's also tested for a magnet, and the other methods have spin only where it found one. Free molecules and solids were relaxed in rev-vdW-DF2 too, in cells and meshes of their own, and each method has one cutoff for them and the slab. Atoms count as bonded within 1.22 times the sum of their covalent radii plus 0.1 Å, and hollows of different stacking aren't told apart. Wavenumbers are with the slab held still, so by the reduced mass the stretch of a bond to one of its atoms is too low, by up to about half where that atom is much the lighter.", "search": "The learned potential PET-MAD relaxed 112 starts, which were made by docking it at random sites. It then tried 64 changes to the lowest. Another learned potential relaxed 144 more starts. DFT relaxed 2 of the proposed structures.", "known_errors": ["Against 9 binding energies of H, O and small molecules on Ru, Rh and Ir, derived from measurements, the mean absolute error was 0.33 eV (29% of the mean size) in rev-vdW-DF2, 0.49 (43%) in r²SCAN+rVV10, 0.33 (29%) in optB88-vdW and 0.29 (25%) in RPBE. In rev-vdW-DF2, all of them were too strong. RPBE's error is mostly that of NH₃ and two alkanes, which it binds too weakly or not at all. In rev-vdW-DF2, 7 differences between them of over 0.2 eV (0.61 on average) were 25% off, and 100% had the right sign. So rev-vdW-DF2 missed our pass mark (0.2 eV and 25%, with differences under 50% off and 85% right in sign). Trends between faces are barely tested. No measured case had a halogen, a precursor or a large ligand, or was on Mo or a compound.", "In all 26 whole reactions that were checked against tabulated enthalpies (of metal halides, carbonyls and RuO₄), all four methods put the way from the gaseous precursor to the film too far uphill, by a mean 1.6 to 1.9 eV a molecule (47% to 57% of the mean size). Their spread doesn't show this error, and how it's shared among the steps is unknown.", "A random 75 early fragments were searched again, about three times as hard and from another seed. In rev-vdW-DF2 that found a state over 0.1 eV lower (3% of a mean formation energy) in 6 of them, by at most 0.8 eV. The larger ones among them had had about 50 to 65 starts on PET-MAD, where later ones have 112."], "first_starts_that_became_something_else_on_PET-MAD": {"Al(CH3)F* + F*": 1, "AlF2* + CH3*": 1}, "adsorption_energy_eV": {"reaction": "Al(CH3)F2(g) → Al(CH3)F2*", "rev-vdW-DF2": -2.08, "r²SCAN+rVV10": -2.37, "optB88-vdW": -2.1, "RPBE": -1.42, "range": "0.95 eV, 48% of their mean size (0.29 eV without RPBE)", "signs": "agree"}, "formation_energy_eV": {"reaction": "Al(solid) + CH4(g) + 2 HF(g) → Al(CH3)F2* + 1.5 H2(g)", "rev-vdW-DF2": -4.14, "r²SCAN+rVV10": -4.4, "optB88-vdW": -4.45, "RPBE": -3.3, "range": "1.15 eV, 28% of their mean size (0.31 eV without RPBE)", "signs": "agree"}, "desorption": {"about": "Whole, by detailed balance with an ideal gas, assuming that every collision sticks with no barrier, on 15 sites a nm². It may react sooner. The adsorbate's atoms vibrate harmonically on a rigid slab, with imaginary modes and those under 50 cm⁻¹ raised to that, which understates the entropy of what is loosely bound.", "°C": [200, 300, 400], "rev-vdW-DF2_zero_point_change_on_adsorbing_eV": 0.0, "free_energy_of_adsorption_at_10_Pa_eV": {"rev-vdW-DF2": [-0.77, -0.5, -0.24], "r²SCAN+rVV10": [-1.06, -0.79, -0.53], "optB88-vdW": [-0.79, -0.52, -0.26], "RPBE": [-0.1, 0.16, 0.42]}, "log10_rate_constant_per_s": {"rev-vdW-DF2": [-4.2, -0.5, 2.1], "r²SCAN+rVV10": [-7.3, -3.1, -0.1], "optB88-vdW": [-4.5, -0.7, 1.9], "RPBE": [2.8, 5.3, 7.0], "range": [10.1, 8.4, 7.1], "range_without_RPBE": [3.1, 2.6, 2.2]}}, "in_rev-vdW-DF2": {"bonded": "Al to 4 Al and 1 Ta; F to 1 Al (×2)", "bonds_to_the_slab_Å": {"Al1–Ta(s)": [2.81], "Al1–Al(s)": [2.87, 2.87, 3.11, 3.11], "F6–Al(s)": [1.89], "F7–Al(s)": [1.89]}, "own_bonds_Å": {"Al1–C2": 1.96, "C2–H3": 1.1, "C2–H4": 1.1, "C2–H5": 1.1, "Al1–F6": 1.86, "Al1–F7": 1.86}, "bader_charge_e": -0.82, "bader_charges_e": {"Al1": 1.84, "C2": -0.71, "H3": -0.01, "H4": 0.0, "H5": -0.01, "F6": -0.96, "F7": -0.96}, "work_function_eV": {"clean": 4.01, "with_it": 4.21}, "d_band_centre_of_the_bonded_atoms_when_clean_eV": 0.47, "largest_move_of_a_slab_atom_Å": 0.12, "wavenumbers_cm-1": "43 86 95 118 125 194 195 198 310 353 429 455 628 644 646 1186 1392 1396 2920 2991 2994", "poses_and_their_eV_above_it_on_the_structures_mesh": [["Al to 4 Al and 1 Ta; F to 1 Al (×2)", 0.0], ["Al to 2 Al and 1 Ta; F to 1 Al (×2)", 0.02]], "structure_Å": "Al1 0.00 0.00 1.56; C2 -1.26 0.00 3.07; H3 -1.89 -0.91 3.08; H4 -0.71 0.03 4.02; H5 -1.94 0.86 3.05; F6 1.14 1.44 1.87; F7 1.14 -1.44 1.87; Ta(s) -0.18 0.00 -1.25; Al(s) 1.25 -2.13 0.11; Al(s) -1.55 2.14 -0.07; Al(s) -1.55 -2.14 -0.07; Al(s) 1.25 2.14 0.11"}, "run_times": ["a search for a fragment's poses with the learned potential PET-MAD (91 atoms): 352 s on 16 vCPUs (AMD EPYC).", "relaxations with a learned potential, and not DFT (91 atoms): 24 s on one shared H100.", "rev-vdW-DF2 relaxation of a slab, 3 runs (84 to 91 atoms): 35 to 198 s each on 16 vCPUs (AMD EPYC).", "rev-vdW-DF2 single point on a slab, with a search for lower electronic states, 4 runs (84 to 91 atoms): 18 to 761 s each on 16 vCPUs (AMD EPYC, Intel Xeon).", "r²SCAN+rVV10 single point on a slab, with a search for lower electronic states, 2 runs (84 to 91 atoms): 124 to 126 s each on 16 vCPUs (AMD EPYC).", "optB88-vdW single point on a slab, with a search for lower electronic states, 2 runs (84 to 91 atoms): 29 to 77 s each on 16 vCPUs (AMD EPYC).", "RPBE single point on a slab, with a search for lower electronic states, 2 runs (84 to 91 atoms): 28 to 179 s each on 16 vCPUs (AMD EPYC, Intel Xeon).", "rev-vdW-DF2 force constants of an adsorbate by finite differences in the DFT code, 2 runs (91 atoms): 365 to 561 s each on 16 vCPUs (Intel Xeon)."]}